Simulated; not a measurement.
{"formula": "ScInF4", "space_group": "C2/c", "property": "Seebeck coefficient against doping and temperature", "of": {"carriers": "holes"}, "method": {"name": "Boltzmann equation at a constant relaxation time, on HSE06's bands with spin–orbit coupling, as our own script fitted them to its levels and r²SCAN's", "program": "The DFT code and BoltzTraP2 26.3.1", "known_error": "In our only tests with gaps over 1 eV in r²SCAN, on three oxides and TiCoSb, whose gaps reach 2.2 eV, it fell short of all 14 measured coefficients, typically by a third."}, "notes": ["BoltzTraP2 interpolated the bands from 543 k-points that symmetry leaves distinct, and misses further points near the edges by about 2 meV.", "Each mass is that of one parabolic band with as many holes and the same conductivity or Seebeck coefficient.", "While one sign of carrier conducts, the coefficient depends on how the relaxation time changes with energy, and not on its length. The second set of values has scattering in proportion to the density of states, which in doped crystals missed measurements by more, nearly always falling short, and sometimes had the wrong sign.", "The highest power factor is sought among the dopings of 10¹⁷ to 10²¹ per cm³ that give the coefficient the carriers' own sign, and leave the Fermi level within 0.5 eV of the gap.", "Doping only moves the Fermi level in the static crystal's bands, which is crude at 10²¹ per cm³. Phonon drag and polarons are left out, and whether the crystal can be so doped or so heated isn't calculated.", "The remaining notes are on the crystal's structure and ground state.", "The gap of a halide in r²SCAN is typically 25 to 35% too narrow, by our tests."], "caution": "Some of these results are doubtful; see the notes after them.", "values": {"seebeck_coefficient_microvolt_per_K": null}, "structure": {"cell": {"a": 13.426, "b": 5.235, "c": 5.733, "beta": 106.05}, "sites": [["Sc", "4c", 0.25, 0.25, 0], ["In", "4e", 0, 0.2521, 0.25], ["F", "8f", 0.1078, 0.1024, 0.9403], ["F", "8f", 0.2084, 0.4564, 0.6865]], "relaxed_in": "r²SCAN", "starting_structure": "a calculated one from the Alexandria database"}, "ground_state": {"method": "r²SCAN", "program": "dft", "energy_above_hull_meV_per_atom": 16, "magnetic_order": "none"}, "notes_on_the_results": {"notes": ["The fit to HSE06's levels misses by more than our check allows. So the figures are only a guide, and aren't counted as this crystal's values.", "The bands are r²SCAN's, corrected by a fit to HSE06's own levels at 66 k-points. Near the edges the fit misses a point that is left out of it by about 44 meV, on average.", "The bands have a gap of 3.66 eV, against a gap of 2.97 eV in r²SCAN with spin–orbit coupling.", "Within 0.3 eV of their top, the valence bands have maxima at Γ (one valley). Near the conduction band's bottom the fit misses one of HSE06's own levels by 216 meV.", "The values without an axis are for grains of all orientations side by side. In so low a symmetry the axes are the conductivity's principal ones, which are found anew at each doping and temperature. It can conduct under 5% as well along the third as it does at best, so the coefficient there is of little use."]}, "run_times": {"this_property": ["r²SCAN+SOC single point with band energies, 8 runs (12 atoms, 48 k-points): from 7 s (bands at 12 k-points) to 34 s (bands at 68 k-points) on 16 vCPUs, summing to 2.4 min.", "Gaussian-process model of a hybrid's correction to the bands, 5 runs: 2 to 5 s each on 4 vCPUs (Intel Xeon), summing to 16 s.", "HSE06+SOC single point with band energies, 4 runs (12 atoms, 30 k-points, light settings): from 57 s (bands at 18 k-points) to 2.7 min (bands at 12 k-points) on 16 vCPUs, summing to 7.0 min.", "BoltzTraP2, band interpolation and Boltzmann transport (12 atoms, 10 bands, 543 irreducible k-points): 9 s on 4 vCPUs (Intel Xeon).", "BoltzTraP2, band interpolation and search for valleys (12 atoms, 10 bands, 543 irreducible k-points): 5 s on 4 vCPUs (Intel Xeon).", "Together these used 2.5 vCPU-hours."]}}